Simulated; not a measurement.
{"material": "ScIn₃ on AlAs(110)", "family": "metallic compounds on III–V and II–VI semiconductors", "design": {"semiconductor": "AlAs", "face": "(110)", "contact": "ScIn3"}, "name": "ScIn₃ on AlAs(110)", "semiconductor": "AlAs", "semiconductor_face": "(110)", "contact": "ScIn3", "contact_structure": "relaxed from COD 1539387", "contact_space_group": "Pm-3m", "spin": "none, so any magnetic order is left out", "terminating_element": null, "segregated_element": null, "method": "Periodic cells of alternating semiconductor and contact, each with two interfaces and its own orientation of the contact, which takes the strain. The learned potential PET-MAD chose each cell's endings and arrangement. Our DFT code then relaxed all but the semiconductor's middle in r²SCAN (PAW, 480 eV). A barrier joins r²SCAN's Fermi level to the bulk's HSE06 band edges through the electrostatic potential in that middle, with spin–orbit coupling in the valence edge. It and the interface energy are means of the cell's two interfaces. The interface energy is against the bulk semiconductor and the strained contact, whose strain energy is the learned potential's, at the chemical potentials given, which are in the middle of any range that is left free, and against the pure element for any added atoms. That with no reservoir has each cell at the potentials that favour it least, of those that the two crystals allow. A relaxation has settled once its forces are under 0.12 eV/Å and the next step promises under 0.03 eV, or once they are under 0.35 eV/Å and two steps have gained under 0.03 eV.", "check_against_measurements": {"summary": "This method failed its comparison with measurements on such contacts. Against 47 published barriers of cleanly laid contacts on III–V crystals, nearly all pure metals and two on an antimony-covered face, it was 0.30 eV off (root mean square), and 0.19 eV too low on average. The difference between two contacts on one crystal was 0.22 eV off, which is worse than the 0.17 eV of predicting none, though the difference between two semiconductors under one metal did beat that. These compounds, the ordered alloys and interface energies are unchecked. So these values are this method's, and aren't known to be a real contact's.", "properties": {}}, "notes": ["arsenic's chemical potential is against its layers as r²SCAN relaxed them, which lie much further apart than in grey arsenic", "every interface is clean and at 0 K; the search lets the outer 3 to 4 Å of each crystal mix, which for a reactive metal can take up most or all of the contact, as that may be only 11 Å thick", "the search is short and can miss the lowest arrangement, and the barriers have no image lowering or band bending", "the k-mesh is shifted to leave out the zone's centre, so states at a band's very edge aren't sampled; a negative barrier means that the Fermi level lies in the band, and its size is rough", "VASP supplied the band edges' small steps from the k-mesh to the true extrema, and the spin–orbit shift"], "caution": "Some of these results are doubtful; see the notes after them.", "electron_barrier_eV": 0.77, "hole_barrier_eV": 1.22, "hse06_band_gap_eV": 1.99, "interface_energy_J_per_m2": 0.55, "interface_energy_with_no_reservoir_J_per_m2": 1.17, "values_are": "means over the cells", "cells_without_a_result": 0, "barrier_standard_error_eV": 0.12, "barrier_standard_error_is": "from the difference between a cell's two interfaces", "chemical_potentials_against_the_elements_eV": {"Al": -0.63, "As": -0.63, "Sc": -0.81, "In": -0.27}, "cells": [{"contact_face": "(110)", "contact_strains_percent": [3.3, 3.3], "area_angstrom2": 91.1, "formula": "Al48As53In38Sc17", "electron_barrier_eV": 0.71, "hole_barrier_eV": 1.28, "interface_energy_J_per_m2": 0.59, "rough_electron_barriers_at_the_semiconductors_upper_and_lower_faces_from_the_field_in_its_middle_eV": [0.48, 0.95], "k_mesh": [4, 2, 1], "largest_force_eV_per_angstrom": 0.113, "relaxation_settled": true, "thickest_mixed_layer_angstrom": 1.4, "contact_atoms": 55, "contact_atoms_over_3.6_angstrom_from_the_semiconductors": 32, "structure_from_the_learned_potential": {"lattice_angstrom": [[8.028, 0.0, 0.0], [0.0, 11.353, 0.0], [-1.289, -3.888, 39.849]], "species": ["Sc", "In", "Sc", "In", "Sc", "In", "In", "In", "In", "In", "In", "In", "As", "In", "In", "Sc", "Sc", "Sc", "As", "Al", "As", "Al", "As", "As", "As", "As", "As", "Al", "As", "Al", "Al", "Al", "Al", "Al", "Al", "Al", "As", "As", "As", "As", "Al", "As", "Al", "As", "Al", "As", "Al", "As", "Al", "As", "Al", "As", "Al", "As", "Al", "As", "Al", "As", "Al", "As", "Al", "As", "Al", "As", "Al", "As", "Al", "As", "Al", "As", "Al", "As", "Al", "As", "Al", "As", "Al", "As", "Al", "As", "Al", "As", "Al", "As", "Al", "As", "Al", "As", "Al", "As", "Al", "As", "Al", "As", "Al", "As", "As", "As", "As", "Al", "Al", "Al", "Al", "As", "Al", "Al", "As", "Al", "As", "Al", "As", "As", "Sc", "As", "Al", "As", "As", "Al", "In", "Sc", "As", "In", "In", "Sc", "Sc", "Sc", "In", "In", "In", "In", "In", "In", "Sc", "Sc", "In", "In", "In", "Sc", "In", "In", "In", "In", "In", "In", "Sc", "Sc", "Sc", "In", "In", "In", "In", "In", "In", "In", "In", "In"], "cartesian_positions_angstrom": [[6.482, 3.986, -16.794], [1.155, 5.913, -16.681], [1.067, 11.495, -16.689], [3.793, 2.044, -16.632], [3.836, 7.754, -16.559], [6.393, 9.633, -16.455], [3.917, 4.782, -15.282], [1.168, 3.086, -15.215], [6.621, 6.588, -14.95], [3.81, 10.65, -14.934], [6.488, 1.051, -14.905], [0.947, 8.792, -14.884], [3.612, 7.657, -13.877], [1.334, 0.508, -13.668], [6.263, 3.719, -13.694], [1.683, 5.803, -13.615], [5.988, 8.476, -12.609], [4.417, 1.455, -12.383], [3.806, 4.221, -12.271], [1.785, 2.748, -11.984], [0.117, 10.027, -12.08], [2.209, 8.74, -11.91], [0.067, 4.437, -11.997], [4.151, 10.212, -11.869], [5.99, 7.148, -10.225], [6.045, 1.528, -10.161], [2.05, 7.06, -10.094], [4.06, 5.605, -10.149], [2.044, 1.417, -9.915], [8.01, 11.371, -10.014], [7.97, 5.748, -9.974], [4.118, 11.418, -9.738], [6.029, 8.437, -8.088], [6.026, 2.833, -8.063], [1.982, 8.484, -8.046], [2.02, 2.901, -7.98], [4.04, 4.28, -8.067], [8.006, 9.909, -8.042], [8.022, 4.278, -8.018], [4.02, 9.842, -7.938], [0.0, 0.0, -6.021], [6.021, 7.095, -6.021], [0.0, 5.676, -6.021], [6.021, 1.419, -6.021], [4.014, 0.0, -6.021], [2.007, 7.095, -6.021], [4.014, 5.676, -6.021], [2.007, 1.419, -6.021], [2.007, 2.838, -4.014], [0.0, 9.934, -4.014], [2.007, 8.514, -4.014], [0.0, 4.257, -4.014], [6.021, 2.838, -4.014], [4.014, 9.934, -4.014], [6.021, 8.514, -4.014], [4.014, 4.257, -4.014], [4.014, 5.676, -2.007], [2.007, 1.419, -2.007], [4.014, 0.0, -2.007], [2.007, 7.095, -2.007], [8.028, 5.676, -2.007], [6.021, 1.419, -2.007], [8.028, 0.0, -2.007], [6.021, 7.095, -2.007], [6.021, 8.514, 0.0], [4.014, 4.257, 0.0], [6.021, 2.838, 0.0], [4.014, 9.934, 0.0], [2.007, 8.514, 0.0], [0.0, 4.257, 0.0], [2.007, 2.838, 0.0], [0.0, 9.934, 0.0], [0.0, 0.0, 2.007], [6.021, 7.095, 2.007], [0.0, 5.676, 2.007], [6.021, 1.419, 2.007], [4.014, 0.0, 2.007], [2.007, 7.095, 2.007], [4.014, 5.676, 2.007], [2.007, 1.419, 2.007], [2.007, 2.838, 4.014], [0.0, 9.934, 4.014], [2.007, 8.514, 4.014], [0.0, 4.257, 4.014], [6.021, 2.838, 4.014], [4.014, 9.934, 4.014], [6.021, 8.514, 4.014], [4.014, 4.257, 4.014], [4.014, 5.676, 6.021], [2.007, 1.419, 6.021], [4.014, 0.0, 6.021], [2.007, 7.095, 6.021], [0.0, 5.676, 6.021], [6.021, 1.419, 6.021], [0.0, 0.0, 6.021], [6.021, 7.095, 6.021], [3.987, 4.218, 7.946], [4.0, 9.905, 8.019], [7.996, 4.268, 8.034], [6.007, 2.877, 7.94], [1.961, 2.862, 7.999], [2.024, 8.443, 8.046], [6.022, 8.491, 8.072], [0.02, 9.947, 8.233], [3.93, 11.406, 9.944], [4.036, 5.544, 9.945], [5.862, 1.546, 9.945], [7.939, 5.538, 10.133], [2.0, 6.927, 10.079], [7.951, 0.347, 10.084], [5.972, 7.07, 10.108], [2.021, 1.621, 10.105], [1.248, 9.199, 11.179], [3.803, 9.98, 11.906], [5.762, 2.803, 12.057], [3.969, 4.503, 12.194], [7.849, 4.243, 12.287], [2.015, 2.881, 12.316], [6.44, 8.516, 12.474], [3.639, 7.348, 12.429], [7.981, 11.02, 12.51], [5.018, 0.547, 13.758], [0.853, 7.612, 14.02], [6.102, 5.774, 13.956], [7.705, 1.941, 14.067], [2.254, 10.401, 14.078], [2.502, 1.858, 15.06], [4.938, 8.566, 15.234], [3.103, 5.777, 14.99], [0.316, 4.784, 15.599], [5.253, 3.199, 15.507], [7.533, 10.437, 15.496], [4.919, 0.13, 16.806], [7.772, 7.697, 17.024], [5.338, 5.854, 17.079], [2.404, 9.466, 16.927], [7.882, 1.932, 17.049], [2.666, 3.868, 17.312], [7.928, 4.828, 18.641], [2.478, 0.965, 18.426], [5.128, 8.645, 18.524], [2.526, 6.75, 18.414], [5.269, 2.91, 18.607], [7.803, 10.481, 18.539], [5.169, 5.766, 20.171], [7.919, 1.993, 20.095], [2.494, 9.503, 20.04], [7.822, 7.651, 20.102], [2.554, 3.88, 20.25], [5.183, 11.441, 20.003], [5.221, 2.949, 21.743], [7.856, 10.489, 21.599], [2.496, 6.718, 21.663], [7.866, 4.82, 21.746], [2.527, 0.992, 21.513], [5.14, 8.582, 21.736]]}, "structure_relaxed_in_r2scan": {"lattice_angstrom": [[8.028, 0.0, 0.0], [0.0, 11.353, 0.0], [-1.284, -3.949, 39.9]], "species": ["Sc", "In", "Sc", "In", "Sc", "In", "In", "In", "In", "In", "In", "In", "As", "In", "In", "Sc", "Sc", "Sc", "As", "Al", "As", "Al", "As", "As", "As", "As", "As", "Al", "As", "Al", "Al", "Al", "Al", "Al", "Al", "Al", "As", "As", "As", "As", "Al", "As", "Al", "As", "Al", "As", "Al", "As", "Al", "As", "Al", "As", "Al", "As", "Al", "As", "Al", "As", "Al", "As", "Al", "As", "Al", "As", "Al", "As", "Al", "As", "Al", "As", "Al", "As", "Al", "As", "Al", "As", "Al", "As", "Al", "As", "Al", "As", "Al", "As", "Al", "As", "Al", "As", "Al", "As", "Al", "As", "Al", "As", "Al", "As", "As", "As", "As", "Al", "Al", "Al", "Al", "As", "Al", "Al", "As", "Al", "As", "Al", "As", "As", "Sc", "As", "Al", "As", "As", "Al", "In", "Sc", "As", "In", "In", "Sc", "Sc", "Sc", "In", "In", "In", "In", "In", "In", "Sc", "Sc", "In", "In", "In", "Sc", "In", "In", "In", "In", "In", "In", "Sc", "Sc", "Sc", "In", "In", "In", "In", "In", "In", "In", "In", "In"], "cartesian_positions_angstrom": [[6.472, 4.06, -16.798], [1.148, 5.955, -16.705], [1.115, 11.525, -16.716], [3.816, 2.062, -16.653], [3.862, 7.788, -16.566], [6.447, 9.652, -16.419], [3.875, 4.748, -15.324], [1.119, 3.118, -15.257], [6.62, 6.644, -14.922], [3.848, 10.678, -15.011], [6.525, 1.043, -14.853], [0.991, 8.763, -14.949], [3.673, 7.569, -13.856], [1.377, 0.506, -13.662], [6.278, 3.758, -13.718], [1.651, 5.829, -13.685], [5.964, 8.483, -12.589], [4.473, 1.444, -12.436], [3.822, 4.197, -12.261], [1.806, 2.725, -11.979], [0.084, 10.055, -12.059], [2.133, 8.706, -11.937], [0.091, 4.392, -11.984], [4.067, 10.201, -11.896], [5.985, 7.137, -10.207], [6.025, 1.522, -10.134], [2.044, 7.067, -10.084], [4.049, 5.596, -10.16], [2.028, 1.401, -9.897], [7.987, 11.372, -10.002], [7.978, 5.736, -9.996], [4.097, 11.407, -9.75], [6.028, 8.44, -8.095], [6.011, 2.837, -8.068], [1.989, 8.486, -8.055], [2.01, 2.901, -7.988], [4.028, 4.286, -8.054], [8.009, 9.906, -8.024], [8.01, 4.281, -8.013], [4.021, 9.844, -7.932], [0.0, 0.0, -6.021], [6.021, 7.095, -6.021], [0.0, 5.676, -6.021], [6.021, 1.419, -6.021], [4.014, 0.0, -6.021], [2.007, 7.095, -6.021], [4.014, 5.676, -6.021], [2.007, 1.419, -6.021], [2.007, 2.838, -4.014], [0.0, 9.934, -4.014], [2.007, 8.514, -4.014], [0.0, 4.257, -4.014], [6.021, 2.838, -4.014], [4.014, 9.934, -4.014], [6.021, 8.514, -4.014], [4.014, 4.257, -4.014], [4.014, 5.676, -2.007], [2.007, 1.419, -2.007], [4.014, 0.0, -2.007], [2.007, 7.095, -2.007], [8.028, 5.676, -2.007], [6.021, 1.419, -2.007], [8.028, 0.0, -2.007], [6.021, 7.095, -2.007], [6.021, 8.514, 0.0], [4.014, 4.257, 0.0], [6.021, 2.838, 0.0], [4.014, 9.934, 0.0], [2.007, 8.514, 0.0], [0.0, 4.257, 0.0], [2.007, 2.838, 0.0], [0.0, 9.934, 0.0], [0.0, 0.0, 2.007], [6.021, 7.095, 2.007], [0.0, 5.676, 2.007], [6.021, 1.419, 2.007], [4.014, 0.0, 2.007], [2.007, 7.095, 2.007], [4.014, 5.676, 2.007], [2.007, 1.419, 2.007], [2.007, 2.838, 4.014], [0.0, 9.934, 4.014], [2.007, 8.514, 4.014], [0.0, 4.257, 4.014], [6.021, 2.838, 4.014], [4.014, 9.934, 4.014], [6.021, 8.514, 4.014], [4.014, 4.257, 4.014], [4.014, 5.676, 6.021], [2.007, 1.419, 6.021], [4.014, 0.0, 6.021], [2.007, 7.095, 6.021], [0.0, 5.676, 6.021], [6.021, 1.419, 6.021], [0.0, 0.0, 6.021], [6.021, 7.095, 6.021], [3.996, 4.22, 7.94], [3.997, 9.916, 8.013], [8.006, 4.258, 8.02], [6.008, 2.862, 7.969], [1.978, 2.856, 8.013], [2.015, 8.455, 8.053], [6.026, 8.504, 8.063], [0.02, 9.961, 8.18], [3.915, 11.399, 9.962], [4.06, 5.547, 9.949], [5.878, 1.507, 9.963], [7.962, 5.539, 10.116], [2.017, 6.925, 10.04], [7.976, 0.305, 10.092], [6.006, 7.051, 10.036], [2.018, 1.625, 10.111], [1.168, 9.118, 11.291], [3.807, 9.945, 11.909], [5.764, 2.796, 12.072], [3.974, 4.495, 12.168], [7.815, 4.266, 12.272], [1.982, 2.944, 12.288], [6.392, 8.408, 12.433], [3.546, 7.329, 12.528], [7.985, 11.005, 12.531], [5.037, 0.477, 13.774], [0.748, 7.613, 13.982], [6.01, 5.75, 14.008], [7.719, 1.915, 14.072], [2.267, 10.318, 14.076], [2.538, 1.792, 15.042], [4.98, 8.6, 15.271], [2.994, 6.076, 15.179], [0.293, 4.846, 15.57], [5.267, 3.149, 15.491], [7.612, 10.418, 15.487], [5.053, 0.147, 16.85], [7.75, 7.718, 17.031], [5.334, 5.821, 17.11], [2.448, 9.507, 16.984], [7.862, 2.001, 17.082], [2.657, 3.855, 17.226], [7.935, 4.847, 18.638], [2.489, 0.998, 18.434], [5.135, 8.649, 18.561], [2.554, 6.769, 18.431], [5.24, 2.94, 18.627], [7.808, 10.514, 18.545], [5.205, 5.804, 20.235], [7.87, 2.004, 20.125], [2.513, 9.553, 20.086], [7.864, 7.664, 20.118], [2.558, 3.906, 20.229], [5.176, 11.446, 20.035], [5.26, 2.971, 21.797], [7.889, 10.513, 21.625], [2.528, 6.709, 21.681], [7.908, 4.821, 21.754], [2.542, 1.037, 21.525], [5.164, 8.577, 21.794]]}}, {"contact_face": "(100)", "contact_strains_percent": [-0.0, -5.7], "area_angstrom2": 113.9, "formula": "Al58As65In60Sc26", "electron_barrier_eV": 0.83, "hole_barrier_eV": 1.16, "interface_energy_J_per_m2": 0.52, "k_mesh": [4, 2, 1], "largest_force_eV_per_angstrom": 0.07, "relaxation_settled": true, "thickest_mixed_layer_angstrom": 0.3, "contact_atoms": 86, "contact_atoms_over_3.6_angstrom_from_the_semiconductors": 60, "structure_from_the_learned_potential": {"lattice_angstrom": [[-8.028, 5.676, 0.0], [-4.014, -11.353, 0.0], [2.031, -3.608, 42.575]], "species": ["In", "In", "In", "In", "In", "In", "In", "In", "In", "In", "In", "In", "Sc", "Sc", "Sc", "In", "In", "In", "In", "In", "Sc", "Sc", "As", "Sc", "In", "As", "Al", "As", "Sc", "As", "As", "As", "As", "As", "Al", "Al", "As", "As", "Al", "Al", "Al", "Al", "Al", "Al", "Al", "Al", "As", "As", "As", "As", "As", "Al", "As", "Al", "As", "Al", "As", "Al", "As", "Al", "As", "Al", "As", "Al", "As", "Al", "As", "Al", "As", "Al", "As", "Al", "As", "Al", "As", "Al", "As", "Al", "As", "Al", "As", "Al", "As", "Al", "As", "Al", "As", "Al", "As", "Al", "As", "Al", "As", "Al", "As", "Al", "As", "Al", "As", "Al", "As", "Al", "As", "Al", "As", "Al", "As", "Al", "As", "Al", "As", "Al", "As", "Al", "As", "Al", "As", "Al", "As", "Al", "As", "As", "As", "As", "As", "As", "Al", "Al", "Al", "Al", "Al", "Al", "Al", "As", "Al", "Al", "As", "As", "As", "Al", "As", "As", "Al", "Al", "As", "As", "Sc", "As", "As", "In", "Sc", "Sc", "In", "In", "Sc", "In", "Sc", "Sc", "Sc", "In", "In", "In", "In", "In", "In", "In", "In", "In", "In", "In", "In", "In", "In", "Sc", "Sc", "Sc", "Sc", "Sc", "Sc", "In", "In", "In", "In", "In", "In", "In", "In", "In", "In", "In", "In", "In", "In", "In", "In", "In", "In", "Sc", "Sc", "Sc", "Sc", "Sc", "Sc", "In", "In", "In", "In", "In", "In"], "cartesian_positions_angstrom": [[-1.957, -2.565, -16.651], [-5.98, -4.47, -16.704], [-6.766, 1.822, -16.737], [-6.867, -7.611, -16.665], [-2.876, -5.442, -16.603], [-1.059, 0.322, -16.551], [-10.069, -6.473, -16.642], [-4.942, -1.291, -16.579], [-8.031, -0.831, -16.468], [-3.898, -8.326, -16.546], [-9.064, -3.577, -16.489], [-4.68, 2.529, -14.713], [-4.023, -3.189, -14.493], [-7.87, 3.573, -14.559], [-8.01, -5.734, -14.583], [-4.741, -6.32, -14.548], [-11.232, -4.745, -14.195], [-2.954, 0.072, -14.272], [-9.336, 0.932, -14.094], [-7.123, -2.919, -14.152], [-6.193, 0.026, -14.028], [-6.0, -8.67, -12.593], [-8.128, -0.909, -12.414], [-9.943, -2.819, -12.375], [-6.036, 2.809, -12.132], [-4.195, -1.492, -12.309], [-2.046, -2.8, -12.106], [-7.908, -6.837, -12.078], [-5.93, -5.077, -12.223], [-8.165, 4.473, -12.131], [-4.054, -7.026, -11.914], [-2.05, 1.439, -10.198], [-10.02, -4.204, -10.094], [-1.992, -4.187, -10.044], [-8.036, 0.023, -10.094], [-3.972, -0.104, -10.148], [-5.973, 1.33, -9.977], [-6.021, -4.138, -9.901], [-8.036, -5.622, -9.907], [-8.042, 5.756, -10.026], [-3.991, -5.599, -9.866], [-6.042, -8.583, -8.089], [-10.031, -2.861, -8.036], [-1.98, -2.812, -8.002], [-6.013, 2.831, -8.015], [-6.02, -2.752, -7.935], [-8.056, -1.393, -8.071], [-3.986, -1.408, -8.058], [-8.004, 4.272, -8.059], [-8.018, -7.135, -8.006], [-4.026, -7.15, -7.998], [-4.014, 0.0, -6.021], [-6.021, -4.257, -6.021], [-8.028, -5.676, -6.021], [-6.021, 1.419, -6.021], [0.0, 0.0, -6.021], [-2.007, -4.257, -6.021], [-4.014, -5.676, -6.021], [-6.021, -9.934, -6.021], [-8.028, 0.0, -6.021], [-10.034, -4.257, -6.021], [-6.021, -8.514, -4.014], [-4.014, -1.419, -4.014], [-6.021, -2.838, -4.014], [-8.028, -7.095, -4.014], [-10.034, -2.838, -4.014], [-8.028, 4.257, -4.014], [-2.007, -2.838, -4.014], [-4.014, -7.095, -4.014], [-6.021, 2.838, -4.014], [-8.028, -1.419, -4.014], [-4.014, -5.676, -2.007], [-2.007, 1.419, -2.007], [-4.014, 0.0, -2.007], [-6.021, -4.257, -2.007], [-8.028, 0.0, -2.007], [-10.034, -4.257, -2.007], [0.0, 0.0, -2.007], [-2.007, -4.257, -2.007], [-8.028, -5.676, -2.007], [-6.021, 1.419, -2.007], [-2.007, -2.838, 0.0], [-4.014, -7.095, 0.0], [-6.021, -8.514, 0.0], [-4.014, -1.419, 0.0], [-6.021, 2.838, 0.0], [-8.028, -1.419, 0.0], [-10.034, -2.838, 0.0], [-8.028, 4.257, 0.0], [-6.021, -2.838, 0.0], [-8.028, -7.095, 0.0], [0.0, 0.0, 2.007], [-2.007, -4.257, 2.007], [-4.014, -5.676, 2.007], [-2.007, 1.419, 2.007], [-8.028, -5.676, 2.007], [-6.021, 1.419, 2.007], [-8.028, 0.0, 2.007], [-10.034, -4.257, 2.007], [-4.014, 0.0, 2.007], [-6.021, -4.257, 2.007], [-10.034, -2.838, 4.014], [-8.028, 4.257, 4.014], [-2.007, -2.838, 4.014], [-4.014, -7.095, 4.014], [-6.021, -2.838, 4.014], [-8.028, -7.095, 4.014], [-6.021, 2.838, 4.014], [-8.028, -1.419, 4.014], [-6.021, -8.514, 4.014], [-4.014, -1.419, 4.014], [-8.028, 0.0, 6.021], [-10.034, -4.257, 6.021], [0.0, 0.0, 6.021], [-2.007, -4.257, 6.021], [-4.014, 0.0, 6.021], [-6.021, -4.257, 6.021], [-8.028, -5.676, 6.021], [-6.021, 1.419, 6.021], [-4.014, -5.676, 6.021], [-2.007, 1.419, 6.021], [-8.055, 4.198, 7.971], [-8.017, -7.113, 8.014], [-4.01, -1.433, 8.049], [-4.041, -7.062, 8.082], [-8.006, -1.398, 8.085], [-10.039, -2.745, 7.935], [-6.007, 2.833, 8.02], [-6.01, -2.854, 8.042], [-2.039, -2.879, 8.04], [-6.024, -8.533, 8.046], [-0.079, 0.096, 9.797], [-8.026, -5.636, 9.95], [-10.045, -4.18, 9.872], [-4.014, -0.005, 10.04], [-7.99, 0.047, 10.105], [-5.986, 1.432, 10.012], [-5.983, -4.282, 10.088], [-2.017, -4.263, 10.097], [-3.963, -5.784, 10.214], [-2.063, 1.49, 10.134], [-8.083, 4.401, 11.871], [-6.152, -2.748, 12.016], [-1.99, -2.76, 12.048], [-3.747, -7.405, 12.16], [-4.087, -1.338, 12.222], [-10.247, -5.152, 12.168], [-8.076, -6.685, 12.216], [-7.85, -0.93, 12.374], [-5.952, 2.604, 12.429], [-6.132, -8.492, 12.467], [-9.865, -1.637, 14.124], [-4.954, -5.953, 14.117], [-2.582, 0.308, 14.131], [-5.985, 0.223, 14.251], [-9.073, 1.364, 14.246], [-3.934, -3.03, 14.413], [-7.979, 4.188, 14.528], [-7.913, -5.35, 14.597], [-6.927, -2.637, 14.643], [-10.91, -4.394, 14.802], [-6.802, -7.379, 16.424], [-2.931, -5.314, 16.479], [-4.011, 1.35, 16.569], [-6.917, 2.217, 16.578], [-3.896, -8.076, 16.662], [-8.002, -0.578, 16.62], [-9.806, -6.421, 16.738], [-1.946, -2.396, 16.648], [-4.923, -1.456, 16.744], [-8.934, -3.432, 16.869], [-0.917, 0.412, 16.807], [-5.891, -4.417, 16.827], [-5.94, -9.082, 19.012], [-7.894, 4.106, 19.035], [-5.976, 0.374, 19.025], [-3.868, -3.439, 18.977], [-9.93, -1.49, 19.033], [-7.906, -5.365, 19.071], [-4.91, -6.29, 19.001], [-10.95, -4.37, 19.036], [-4.879, 3.144, 19.045], [-2.944, -0.546, 19.014], [-8.939, 1.32, 18.916], [-6.916, -2.456, 19.049], [-6.907, -7.247, 21.364], [-0.898, 0.369, 21.322], [-6.912, 2.24, 21.337], [-4.926, -1.53, 21.312], [-2.911, -5.317, 21.293], [-8.934, -3.393, 21.358], [-3.916, -8.151, 21.34], [-9.9, -6.25, 21.32], [-3.896, 1.256, 21.399], [-1.895, -2.473, 21.285], [-7.962, -0.541, 21.368], [-5.951, -4.386, 21.302], [-5.922, -9.17, 23.674], [-7.818, 4.189, 23.542], [-5.919, 0.338, 23.662], [-3.97, -3.495, 23.467], [-9.966, -1.413, 23.666], [-7.911, -5.322, 23.659], [-4.977, -6.272, 23.683], [-10.882, -4.327, 23.648], [-4.907, 3.186, 23.644], [-2.818, -0.738, 23.716], [-8.986, 1.47, 23.752], [-6.931, -2.481, 23.654]]}, "structure_relaxed_in_r2scan": {"lattice_angstrom": [[-8.028, 5.676, 0.0], [-4.014, -11.353, 0.0], [2.03, -3.604, 42.512]], "species": ["In", "In", "In", "In", "In", "In", "In", "In", "In", "In", "In", "In", "Sc", "Sc", "Sc", "In", "In", "In", "In", "In", "Sc", "Sc", "As", "Sc", "In", "As", "Al", "As", "Sc", "As", "As", "As", "As", "As", "Al", "Al", "As", "As", "Al", "Al", "Al", "Al", "Al", "Al", "Al", "Al", "As", "As", "As", "As", "As", "Al", "As", "Al", "As", "Al", "As", "Al", "As", "Al", "As", "Al", "As", "Al", "As", "Al", "As", "Al", "As", "Al", "As", "Al", "As", "Al", "As", "Al", "As", "Al", "As", "Al", "As", "Al", "As", "Al", "As", "Al", "As", "Al", "As", "Al", "As", "Al", "As", "Al", "As", "Al", "As", "Al", "As", "Al", "As", "Al", "As", "Al", "As", "Al", "As", "Al", "As", "Al", "As", "Al", "As", "Al", "As", "Al", "As", "Al", "As", "Al", "As", "As", "As", "As", "As", "As", "Al", "Al", "Al", "Al", "Al", "Al", "Al", "As", "Al", "Al", "As", "As", "As", "Al", "As", "As", "Al", "Al", "As", "As", "Sc", "As", "As", "In", "Sc", "Sc", "In", "In", "Sc", "In", "Sc", "Sc", "Sc", "In", "In", "In", "In", "In", "In", "In", "In", "In", "In", "In", "In", "In", "In", "Sc", "Sc", "Sc", "Sc", "Sc", "Sc", "In", "In", "In", "In", "In", "In", "In", "In", "In", "In", "In", "In", "In", "In", "In", "In", "In", "In", "Sc", "Sc", "Sc", "Sc", "Sc", "Sc", "In", "In", "In", "In", "In", "In"], "cartesian_positions_angstrom": [[-1.94, -2.574, -16.633], [-5.968, -4.449, -16.709], [-6.788, 1.846, -16.677], [-6.823, -7.638, -16.642], [-2.877, -5.462, -16.611], [-1.037, 0.322, -16.546], [-10.058, -6.487, -16.601], [-4.92, -1.287, -16.59], [-8.06, -0.85, -16.437], [-3.851, -8.339, -16.459], [-9.047, -3.601, -16.5], [-4.657, 2.494, -14.696], [-4.016, -3.208, -14.513], [-7.905, 3.656, -14.531], [-7.973, -5.75, -14.597], [-4.756, -6.296, -14.534], [-11.169, -4.718, -14.226], [-2.958, 0.024, -14.282], [-9.328, 0.95, -14.084], [-7.123, -2.929, -14.155], [-6.177, 0.0, -14.089], [-6.022, -8.624, -12.679], [-8.126, -0.889, -12.413], [-9.946, -2.799, -12.385], [-6.085, 2.731, -12.152], [-4.23, -1.547, -12.284], [-2.072, -2.795, -12.081], [-7.95, -6.844, -12.065], [-5.953, -5.104, -12.21], [-8.173, 4.428, -12.07], [-4.064, -7.042, -11.872], [-2.05, 1.449, -10.224], [-10.019, -4.199, -10.086], [-1.999, -4.2, -10.038], [-8.033, 0.024, -10.095], [-3.958, -0.11, -10.167], [-5.962, 1.317, -9.961], [-6.018, -4.118, -9.904], [-8.025, -5.607, -9.918], [-8.043, 5.769, -10.026], [-4.001, -5.601, -9.861], [-6.047, -8.581, -8.112], [-10.032, -2.856, -8.044], [-1.981, -2.816, -8.016], [-6.013, 2.835, -8.028], [-6.015, -2.748, -7.937], [-8.054, -1.392, -8.06], [-3.98, -1.4, -8.05], [-8.008, 4.281, -8.051], [-8.02, -7.122, -8.007], [-4.03, -7.146, -7.986], [-4.014, 0.0, -6.021], [-6.021, -4.257, -6.021], [-8.028, -5.676, -6.021], [-6.021, 1.419, -6.021], [0.0, 0.0, -6.021], [-2.007, -4.257, -6.021], [-4.014, -5.676, -6.021], [-6.021, -9.934, -6.021], [-8.028, 0.0, -6.021], [-10.034, -4.257, -6.021], [-6.021, -8.514, -4.014], [-4.014, -1.419, -4.014], [-6.021, -2.838, -4.014], [-8.028, -7.095, -4.014], [-10.034, -2.838, -4.014], [-8.028, 4.257, -4.014], [-2.007, -2.838, -4.014], [-4.014, -7.095, -4.014], [-6.021, 2.838, -4.014], [-8.028, -1.419, -4.014], [-4.014, -5.676, -2.007], [-2.007, 1.419, -2.007], [-4.014, 0.0, -2.007], [-6.021, -4.257, -2.007], [-8.028, 0.0, -2.007], [-10.034, -4.257, -2.007], [0.0, 0.0, -2.007], [-2.007, -4.257, -2.007], [-8.028, -5.676, -2.007], [-6.021, 1.419, -2.007], [-2.007, -2.838, 0.0], [-4.014, -7.095, 0.0], [-6.021, -8.514, 0.0], [-4.014, -1.419, 0.0], [-6.021, 2.838, 0.0], [-8.028, -1.419, 0.0], [-10.034, -2.838, 0.0], [-8.028, 4.257, 0.0], [-6.021, -2.838, 0.0], [-8.028, -7.095, 0.0], [0.0, 0.0, 2.007], [-2.007, -4.257, 2.007], [-4.014, -5.676, 2.007], [-2.007, 1.419, 2.007], [-8.028, -5.676, 2.007], [-6.021, 1.419, 2.007], [-8.028, 0.0, 2.007], [-10.034, -4.257, 2.007], [-4.014, 0.0, 2.007], [-6.021, -4.257, 2.007], [-10.034, -2.838, 4.014], [-8.028, 4.257, 4.014], [-2.007, -2.838, 4.014], [-4.014, -7.095, 4.014], [-6.021, -2.838, 4.014], [-8.028, -7.095, 4.014], [-6.021, 2.838, 4.014], [-8.028, -1.419, 4.014], [-6.021, -8.514, 4.014], [-4.014, -1.419, 4.014], [-8.028, 0.0, 6.021], [-10.034, -4.257, 6.021], [0.0, 0.0, 6.021], [-2.007, -4.257, 6.021], [-4.014, 0.0, 6.021], [-6.021, -4.257, 6.021], [-8.028, -5.676, 6.021], [-6.021, 1.419, 6.021], [-4.014, -5.676, 6.021], [-2.007, 1.419, 6.021], [-8.047, 4.204, 7.969], [-8.006, -7.11, 8.008], [-4.009, -1.429, 8.042], [-4.031, -7.062, 8.073], [-8.005, -1.389, 8.079], [-10.032, -2.753, 7.95], [-5.997, 2.835, 8.025], [-6.01, -2.855, 8.06], [-2.035, -2.873, 8.051], [-6.015, -8.537, 8.066], [-0.064, 0.083, 9.822], [-8.017, -5.643, 9.952], [-10.036, -4.182, 9.897], [-4.007, -0.004, 10.047], [-7.989, 0.067, 10.106], [-5.976, 1.434, 9.999], [-5.979, -4.286, 10.091], [-2.021, -4.254, 10.098], [-3.965, -5.787, 10.218], [-2.047, 1.482, 10.147], [-8.039, 4.351, 11.866], [-6.168, -2.765, 12.033], [-1.984, -2.771, 12.065], [-3.724, -7.419, 12.126], [-4.079, -1.391, 12.2], [-10.199, -5.219, 12.169], [-8.025, -6.72, 12.194], [-7.874, -0.996, 12.309], [-5.882, 2.563, 12.448], [-6.08, -8.53, 12.538], [-9.841, -1.605, 14.122], [-4.905, -5.949, 14.096], [-2.666, 0.208, 14.178], [-6.081, 0.248, 14.326], [-9.077, 1.385, 14.305], [-3.975, -3.066, 14.466], [-8.041, 4.232, 14.54], [-7.847, -5.364, 14.599], [-6.948, -2.62, 14.67], [-10.956, -4.346, 14.732], [-6.809, -7.345, 16.455], [-2.955, -5.288, 16.533], [-4.024, 1.387, 16.528], [-6.929, 2.255, 16.588], [-3.906, -8.064, 16.615], [-8.027, -0.581, 16.648], [-9.829, -6.388, 16.682], [-1.944, -2.386, 16.667], [-4.91, -1.439, 16.738], [-8.968, -3.451, 16.849], [-0.904, 0.436, 16.809], [-5.903, -4.405, 16.827], [-5.938, -9.081, 19.008], [-7.904, 4.14, 19.062], [-5.989, 0.387, 19.011], [-3.898, -3.417, 19.019], [-9.917, -1.495, 19.048], [-7.903, -5.358, 19.064], [-4.894, -6.295, 18.991], [-10.937, -4.362, 19.025], [-4.892, 3.161, 19.014], [-2.952, -0.526, 19.008], [-8.956, 1.35, 18.93], [-6.924, -2.456, 19.017], [-6.907, -7.244, 21.343], [-0.908, 0.376, 21.324], [-6.913, 2.251, 21.328], [-4.934, -1.512, 21.294], [-2.905, -5.304, 21.29], [-8.916, -3.395, 21.334], [-3.905, -8.153, 21.309], [-9.896, -6.248, 21.291], [-3.909, 1.268, 21.387], [-1.905, -2.457, 21.293], [-7.95, -0.536, 21.336], [-5.94, -4.387, 21.279], [-5.921, -9.158, 23.659], [-7.825, 4.188, 23.496], [-5.926, 0.34, 23.631], [-3.992, -3.456, 23.436], [-9.941, -1.433, 23.615], [-7.905, -5.322, 23.585], [-4.957, -6.25, 23.641], [-10.884, -4.336, 23.622], [-4.906, 3.193, 23.631], [-2.825, -0.719, 23.707], [-8.986, 1.466, 23.708], [-6.932, -2.473, 23.619]]}}], "notes_on_the_results": {"notes": ["in cells 1 and 2 the two interfaces together are rich in the semiconductor's anions, as the search could choose among a face's endings and add atoms; a real contact with fewer to draw on could have another barrier", "the search could add or remove atoms at the chemical potentials given, as if from a reservoir, and the interface energy includes what that gained; had the two crystals been their only source, with pure elements left over, the same cells would give 1.17 J/m², or less if those elements reacted in turn"]}, "run_times": ["structure search with the learned potential PET-MAD, 2 runs (156 to 209 atoms): 514 to 813 s each on 16 vCPUs (AMD EPYC).", "r²SCAN relaxation in our DFT code (156 atoms): 141 s on 16 vCPUs (AMD EPYC).", "r²SCAN single point in our DFT code (156 atoms): 1,291 s on 16 vCPUs (Intel Xeon).", "r²SCAN relaxation in our DFT code (209 atoms): 262 s on 60 vCPUs (AMD EPYC).", "r²SCAN single point in our DFT code (209 atoms): 223 s on 60 vCPUs (Intel Xeon)."]}